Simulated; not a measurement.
{"formula": "W3Te2Se4", "space_group": "P-6m2", "property": "point defect", "of": {"defect": "Te on W's site", "site": ["W", "1a", 0, 0, 0]}, "method": {"name": "DD-RSH-CAM supercell at one k-point, with the atoms held where r²SCAN+rVV10 left them after a search in PBEsol, and corrected for its size", "program": "VASP 6.6.1, with our DFT code for the band gap and the permittivities, and pydefect 0.10.1 for the correction"}, "notes": ["Charges from +2 to −2 were calculated, in a supercell of 81 atoms whose images lie 10.1 Å apart. There, at one mean-value k-point, away from Γ, VASP relaxed 25 defect structures with PBEsol, and then, with r²SCAN+rVV10, the best at each charge that the defect held. A relaxation stops, often at its first step in the second functional, once it is predicted to gain under 4 meV more in the first or 8 meV in the second, and that gain is counted. One that runs out of steps may have up to 50 meV left. The size correction (after Kumagai and Oba) uses a static permittivity of 6.0 to 16.1 by axis. Of two sites it is on the one that is lowest at a charge of +2, by 0.49 eV in PBEsol. Its other charges were started only there, and on another site its levels may differ.", "Only the nearest neighbours are listed, so longer bonds may be left out.", "The remaining notes are on the crystal's structure and ground state.", "Without spin–orbit coupling, a narrow gap in r²SCAN+rVV10 of a compound of Sb, Te, Hg or Tl can be too wide as well as too narrow.", "With spin–orbit coupling a gap in r²SCAN+rVV10 is usually too narrow, so it needn't be nearer the real one than the gap without."], "caution": "Some of these results are doubtful; see the notes after them.", "structure": {"cell": {"a": 3.373, "c": 20.91}, "sites": [["W", "1a", 0, 0, 0], ["W", "2h", "1/3", "2/3", 0.3295], ["Te", "2h", "1/3", "2/3", 0.0893], ["Se", "2g", 0, 0, 0.251], ["Se", "2g", 0, 0, 0.4079]], "relaxed_in": "r²SCAN+rVV10", "starting_structure": "a calculated one from the Alexandria database"}, "values": {"host_band_gap_eV": 1.13, "stable_charges": [2, 1, 0, -1, -2], "further_charges_may_be_stable": true, "transition_levels": [{"charges": "+2/+1", "above_valence_band_eV": 0.23, "below_conduction_band_eV": 0.89}, {"charges": "+1/0", "above_valence_band_eV": 0.52, "below_conduction_band_eV": 0.61}, {"charges": "0/-1", "above_valence_band_eV": 0.89, "below_conduction_band_eV": 0.24}, {"charges": "-1/-2", "above_valence_band_eV": 1.0, "below_conduction_band_eV": 0.13}]}, "ground_state": {"method": "r²SCAN+rVV10", "program": "our DFT code", "energy_above_hull_meV_per_atom": 50, "magnetic_order": "none"}, "notes_on_the_results": {"notes": ["VASP then ran DD-RSH-CAM on five of the defect's structures and on the perfect cell, with the atoms held. Those are the states that were stable in r²SCAN or might become so, and the hybrid hasn't tested any other charge. The valence-band top is the perfect cell's highest level, moved by r²SCAN's step from its k-point to the true top, and the gap of 1.1 eV is DD-RSH-CAM's by our DFT code. These values leave out spin–orbit coupling, which narrows the ground state's gap by 0.24 eV. DD-RSH-CAM's share of exact exchange falls from 100% at short range to 8% at long range, which is the inverse of the crystal's electronic permittivity, and is half way between at 0.4 Å. Where a band edge is made of d levels whose shell isn't full, DD-RSH-CAM's gap can be far too wide: by 1 to 3 eV in the monoxides from MnO to NiO (Liu et al., 2020, J. Phys.: Condens. Matter 32, 015502). In our tests it is 0.7 eV too wide in TiO₂, whose shell is empty, and in LiCoO₂, whose cobalt has no moment, it is 6.5 eV where HSE06 gives 4.2.", "As the Fermi level rises through the gap, the defect's charge seems to go from +2 to +1, then 0, then −1, then −2. (+2/+1) lies 0.23 eV above the valence-band top and 0.89 eV below the conduction-band bottom. (+1/0) lies 0.52 eV above the valence-band top and 0.61 eV below the conduction-band bottom. (0/−1) lies 0.89 eV above the valence-band top and 0.24 eV below the conduction-band bottom. (−1/−2) lies 1.00 eV above the valence-band top and 0.13 eV below the conduction-band bottom.", "Counting from the valence-band top, the study from r²SCAN+rVV10's energies, in HSE06's gap of 1.1 eV, has (+2/+1) at 0.20 eV; (+1/0) at 0.46 eV; (0/−1) at 0.84 eV. That puts (+2/+1) 0.89 eV, (+1/0) 0.63 eV and (0/−1) 0.25 eV below HSE06's conduction-band bottom.", "At a charge of +2, it has 5 Te at 2.76 to 2.96 Å and 2 W at 2.92 Å, where W had 6 Te at 2.70 Å (of which 1 Te is now 3.51 Å away), and lies 0.7 Å off the site. At a charge of +1, with one unpaired electron and 73% of the atoms' spin on two Te and two W, it has 6 Te at 2.80 to 3.21 Å and 2 W at 2.94 to 3.00 Å, where W had 6 Te at 2.70 Å, and lies 0.6 Å off the site. At a charge of 0, it has 6 Te at 2.79 to 3.20 Å and 2 W at 2.98 to 3.03 Å, where W had 6 Te at 2.70 Å, and lies 0.5 Å off the site. At a charge of −1, with one unpaired electron and 49% of the atoms' spin on two W, it has 6 Te at 2.82 to 2.93 Å and 3 W at 3.32 to 3.43 Å, where W had 6 Te at 2.70 Å and 3 W at 3.37 Å. At a charge of −2, it has 6 Te at 2.84 to 2.88 Å, where W had 6 Te at 2.70 Å.", "That near the valence-band top, and at so high a charge, (+2/+1) may not lie in the gap at all, given the error of the correction for the cell's size. That near the conduction-band bottom, and at so high a charge, (−1/−2) may not lie in the gap at all, given the error of the correction for the cell's size.", "The study in r²SCAN has these doubts, which the hybrid hasn't tested. A separate search, for the crystal's doping limits, found this defect lower, with a formation energy at the valence-band top of 5.72 eV at a charge of −2, though perhaps on another site. So a stable charge or a level may be missing or wrong here.", "In r²SCAN another spin lay about as low at a charge of +2, +1 and 0. The hybrid wasn't run with that spin, so such a charge may be more stable than it seems here.", "The charge −1 is stable by only 0.05 eV, which is within this method's error, so it may not be stable at all."], "on_the_method": {"known_error": "This sort of defect wasn't checked systematically, but donors' levels deeper than 0.1 eV were 0.4 eV from measured ones on average, and anion vacancies' 0.2 eV."}}, "run_times": {"this_property": ["Our DFT code, r²SCAN DFPT permittivity and Born charges with their ground state (9 atoms, 162 k-points, further k-points of its own for the field's response): 37 s on 16 vCPUs (AMD EPYC).", "Our DFT code, RPA@r²SCAN dielectric matrix at one q-point with its ground state (9 atoms, 9 k-points, 859 empty bands, 150 eV screening cutoff): 40 s on 16 vCPUs (AMD EPYC).", "Our DFT code, DD-RSH-CAM single point (9 atoms, 128 k-points): 1.7 min on 16 vCPUs (AMD EPYC).", "Our DFT code, DD-RSH-CAM's screened stand-in single point with band energies (9 atoms, 128 k-points, bands at 3 k-points): 1.9 min on 16 vCPUs (AMD EPYC).", "Our DFT code, r²SCAN single point, 2 runs (9 atoms): 12 s (98 k-points) and 16 s (242 k-points) on 4 vCPUs (AMD EPYC).", "Our DFT code, r²SCAN single point with band energies, 2 runs (9 atoms, 98 k-points): 12 s (bands at 6 k-points) and 16 s (bands at 39 k-points) on 4 vCPUs (AMD EPYC).", "Our DFT code, HSE06 single point with band energies (9 atoms, 128 k-points, bands at 3 k-points): 1.8 min on 16 vCPUs (AMD EPYC).", "Our DFT code, r²SCAN single point with band energies (9 atoms, 162 k-points, bands at 4 k-points): 12 s on 4 vCPUs (AMD EPYC).", "Our DFT code, r²SCAN DFPT Γ-point phonons, permittivity and Born charges with their ground state (9 atoms, 242 k-points, further k-points of its own for the field's response): 75 s on 16 vCPUs (AMD EPYC).", "pydefect, finite-size charge corrections, 29 runs: 2 to 4 s each on 4 vCPUs, summing to 88 s.", "Its runs, timed or not, include those on the perfect crystal, and the semilocal search for the defect's structures."]}}